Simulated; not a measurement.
{"formula": "Lu2Mn2O7", "space_group": "Fd-3m", "property": "electronic permittivity and Born charges", "method": {"name": "HSE06 perturbation theory, with the ions held, on the structure from r²SCAN+U (U = 1.7 eV on Mn), in its magnetic order", "program": "dft", "known_error": "In our tests of HSE06 on 15 magnetic insulators, beside four in which it gave no value or didn't finish, the electronic permittivity was typically 6% from the measured one, and no crystal's mean error was much over 10%, except in two compounds of Eu, whose values were 20 and 51% too high."}, "notes": ["The indices and the reflectance, at normal incidence, hold well below the gap and above the vibrations, and the polarisability is by Clausius and Mossotti's relation.", "Tensors have x along a and y in the plane of a and b, and a Born tensor is that of the atom at its site's listed position, with a row for each direction of the field. An element's sites are numbered in the structure's order.", "The structure's stability wasn't tested in HSE06.", "The remaining notes are on the crystal's structure and ground state.", "In our tests on oxides, the gap in r²SCAN with a U missed measured ones by 0.5 eV on average, and was about as often too wide as too narrow.", "r²SCAN+U can choose the wrong magnetic order, or give one to a crystal that really has none."], "structure": {"origin_choice": 2, "cell": {"a": 9.811}, "sites": [["Lu", "16c", 0, 0, 0], ["Mn", "16d", 0.5, 0.5, 0.5], ["O", "8a", 0.125, 0.125, 0.125], ["O", "48f", 0.4195, 0.125, 0.125]], "relaxed_in": "r²SCAN+U (U = 1.7 eV on Mn)", "starting_structure": "a calculated one from the Materials Project"}, "values": {"electronic_permittivity": 6.15, "refractive_index": 2.48, "principal_refractive_indices": [2.479, 2.479, 2.479], "birefringence": 0.0, "reflectance_below_the_gap": 0.181, "electronic_polarisability_Å3_per_formula_unit": 17.8, "electronic_permittivity_tensor": [[6.15, 0, 0], [0, 6.15, 0], [0, 0, 6.15]], "born_charges_e": [{"site": "Lu", "mean": 3.85}, {"site": "Mn", "mean": 4.94, "tensor": [[4.94, -0.27, -0.27], [-0.27, 4.94, -0.27], [-0.27, -0.27, 4.94]]}, {"site": "O1", "mean": -2.59}, {"site": "O2", "mean": -2.5, "tensor": [[-1.76, 0, 0], [0, -2.87, -1.41], [0, -1.41, -2.87]]}]}, "ground_state": {"method": "r²SCAN+U", "program": "dft", "energy_above_hull_meV_per_atom": 0, "magnetic_order": "ferromagnetic"}, "run_times": {"this_property": ["HSE06 single point (22 atoms, 3×3×3 k-mesh, spin-polarised): 42 s on 16 vCPUs (Intel Xeon).", "HSE06 DFPT permittivity and Born charges with their ground state (22 atoms, 3×3×3 k-mesh, further k-points of its own for the field's response, spin-polarised): 5.4 min on 32 vCPUs (Intel Xeon).", "Together these used 3.1 vCPU-hours."]}}